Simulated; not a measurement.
{"formula": "Na4CeSc3Se8", "space_group": "R-3m", "property": "relaxed structure and formation energy", "method": {"name": "r²SCAN", "program": "dft", "known_error": "On compounds other than oxides and halides in our tests, it missed measured formation enthalpies by 0.06 eV per atom and volumes by 1.6% on average. Its competing phases and elements may have used any of our builds. Put on one zero, their energies agreed within 0.13 meV per atom in nine of ten, but about one magnetic run in fifty ended in another state."}, "notes": ["A learned potential took the relaxation's first steps, and DFT finished it. No distortion of lower symmetry was looked for, except any that an order of spins or orbitals brings, so the crystal may be unstable against one.", "The hull is built from a list of measured and predicted phases of these elements, in the same method. Most of those were relaxed by a learned potential and then loosely by DFT, which in a few left the potential's cell as it was.", "In our tests the cohesive energies of 22 transition metals missed by 0.4 eV per atom on average, and a compound carries its elements' errors in proportion.", "A label such as Na1 counts that element's sites, in the structure's order.", "The formation energy is relative to bcc Na, fcc Ce, hcp Sc (ferromagnetic in r²SCAN, unlike the real metal; the moments lower that metal by about 40 meV per Sc atom) and trigonal Se.", "Our list of phases has no other structure of this formula, so none was compared.", "r²SCAN leaves the 4f electron of trivalent Ce at the Fermi level, which can make an insulator a metal. A partly filled 4f shell has several states in r²SCAN, and a calculation can end in one that is up to 0.1 eV per atom above the lowest.", "Beside the open 4f shell of trivalent Ce, Eu or Yb, the gap in r²SCAN usually opens at the 4f levels, and was 4 to 8 times too narrow in our tests on five oxides.", "r²SCAN can choose the wrong magnetic order, or give one to a crystal that really has none.", "The moment on Ce is the spin alone, without the orbital moment, which opposes the spin and is usually larger."], "caution": "Some of these results are doubtful; see the notes after them.", "structure": {"cell": {"a": 8.064, "c": 20.686}, "sites": [["Na", "3a", 0, 0, 0], ["Na", "9e", 0.5, 0, 0], ["Ce", "3b", 0, 0, 0.5], ["Sc", "9d", 0.5, 0, 0.5], ["Se", "6c", 0, 0, 0.2392], ["Se", "18h", 0.1573, 0.8427, 0.0914]], "relaxed_in": "r²SCAN", "before_relaxation": {"source": "a calculated one from the Alexandria database", "space_group": "R-3m", "cell": {"a": 8.065, "c": 20.902}, "sites": [["Na", "3a", 0, 0, 0], ["Na", "9e", 0.5, 0, 0], ["Ce", "3b", 0, 0, 0.5], ["Sc", "9d", 0.5, 0, 0.5], ["Se", "6c", 0, 0, 0.2388], ["Se", "18h", 0.1585, 0.8415, 0.0918]]}}, "values": {"formation_energy_eV_per_atom": -1.852, "energy_above_hull_meV_per_atom": 25, "cohesive_energy_eV_per_atom": 4.39, "band_gap_eV": 0.34, "density_g_per_cm3": 4.27, "volume_Å3_per_atom": 24.27, "magnetic_order": "ferromagnetic", "kind_of_order_is_decided_in_this_method": false, "net_moment_μB_per_formula_unit": 1.0, "dimensions_of_bonding": 3, "is_polar": false, "nearest_neighbours_Å": {"Sc–Se": 2.75, "Na–Se": 2.9, "Ce–Se": 2.91}, "neighbours": {"Na1": "6 Se at 2.90 Å [NaSe₆ octahedron, angles 82 to 98°]", "Na2": "6 Se (2 at 3.04 and 4 at 3.05 Å) [NaSe₆ octahedron, angles 83 to 97°]", "Ce": "6 Se at 2.91 Å [CeSe₆ octahedron, angles 86 to 94°]", "Sc": "6 Se (4 at 2.75 and 2 at 2.77 Å) [ScSe₆ octahedron, angles 86 to 94°]", "Se1": "3 Sc at 2.77 Å and 3 Na at 3.04 Å", "Se2": "2 Sc at 2.75 Å, 3 Na (1 at 2.90 and 2 at 3.05 Å) and 1 Ce at 2.91 Å"}, "lowest_mixture_of_other_formulas": [{"formula": "NaScSe2", "space_group": "R-3m", "share_of_atoms": 0.75, "formation_energy_eV_per_atom": -1.843, "structure_is_by_analogy": true}, {"formula": "NaCeSe2", "space_group": "R-3m", "share_of_atoms": 0.25, "formation_energy_eV_per_atom": -1.978, "structure_is_from": "the Materials Project"}], "energy_above_that_mixture_meV_per_atom": 25}, "notes_on_the_results": {"notes": ["Another state ties with parallel spins, which are shown by convention.", "Through its 6 Se, Na1 shares edges with 6 Na and 6 Sc, and corners with 6 Ce. Through its 6 Se, Na2 shares edges with 6 Na, 2 Ce and 4 Sc, and corners with 6 Sc. Through its 6 Se, Ce shares edges with 6 Na and 6 Sc, and corners with 6 Na. Through its 6 Se, Sc shares edges with 6 Na, 2 Ce and 4 Sc, and corners with 6 Na.", "The magnetic order is undecided, since the lowest states are too close to rank with confidence. The spins lie 8.1 Å or more apart and hardly couple, so they would be paramagnetic at all but the lowest temperatures.", "Whether the band gap is direct is left open, since the calculated cell is nearly 4 copies of a smaller one, whose bands it folds together."]}, "run_times": {"relaxation_and_ground_state": ["The learned potential PET-MAD, first guess at the structure, which DFT may not use (16 atoms): 10 s on 4 vCPUs (AMD EPYC).", "r²SCAN single point, 4 runs (16 atoms, spin-polarised): from 39 s (3×3×3 k-mesh, light settings) to 58 s (50 k-points, light settings) on 4 vCPUs (Intel Xeon), summing to 3.4 min.", "r²SCAN single point, 6 runs (spin-polarised): from 21 s (32 atoms, 25 k-points, light settings) to 2.2 min (32 atoms, 64 k-points) on 16 vCPUs (Intel Xeon), summing to 5.7 min.", "r²SCAN relaxation (16 atoms, 4×4×4 k-mesh, spin-polarised, 7 steps): 2.0 min on 16 vCPUs (Intel Xeon).", "r²SCAN single point (16 atoms, 3×3×3 k-mesh, light settings): 8 s on 4 vCPUs (Intel Xeon).", "r²SCAN single point with band energies, 2 runs (16 atoms, 128 k-points, spin-polarised): 66 s (bands at 28 k-points) and 1.8 min (bands at 60 k-points) on 16 vCPUs (Intel Xeon).", "Together these used 3.1 vCPU-hours."]}}